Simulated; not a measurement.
{"formula": "SrHfS3", "space_group": "Pnma", "property": "point defect", "of": {"defect": "interstitial S"}, "method": {"name": "r²SCAN supercell at one k-point, searched from several starting structures in PBEsol, corrected for its size, and set against HSE06's band edges", "program": "VASP 6.6.1, with our DFT code for the band edges and the permittivity, and pydefect 0.10.1 for the correction", "known_error": "This sort of defect wasn't checked systematically, but donors' levels deeper than 0.1 eV were 0.4 eV from measured ones on average, and anion vacancies' 0.6 eV; formation energies were 0.5 eV off for Schottky and Frenkel pairs, nearly all in halides, and a like calculation of neutral oxygen vacancies was 0.8 eV off."}, "notes": ["Charges from +4 to −2 were calculated, in a supercell of 60 atoms whose images lie 9.8 Å apart. There, at one mean-value k-point, away from Γ, VASP relaxed 23 defect structures with PBEsol, and then, with r²SCAN, the best at each charge that the defect held. A relaxation stops, often at its first step in the second functional, once it is predicted to gain under 4 meV more in the first or 8 meV in the second, and that gain is counted. One that runs out of steps may have up to 50 meV left. The size correction (after Kumagai and Oba) uses a static permittivity of 36 to 40 by axis.", "The remaining notes are on the crystal's structure and ground state.", "The gap in r²SCAN is typically 20 to 30% too narrow, by our tests.", "With spin–orbit coupling a gap in r²SCAN is usually too narrow, so it needn't be nearer the real one than the gap without."], "caution": "The crystal's structure or ground state is in some doubt; see the notes after the results.", "structure": {"cell": {"a": 7.088, "b": 9.746, "c": 6.741}, "sites": [["Sr", "4c", 0.0768, 0.25, 0.4768], ["Hf", "4a", 0, 0, 0], ["S", "4c", 0.4823, 0.25, 0.5941], ["S", "8d", 0.1981, 0.548, 0.694]], "relaxed_in": "r²SCAN", "starting_structure": "a calculated one from the Materials Project"}, "values": {"host_band_gap_eV": 2.32, "stable_charges": [4, 2, 0, -2], "further_charges_may_be_stable": true, "transition_levels": [{"charges": "+4/+2", "above_valence_band_eV": 0.23, "below_conduction_band_eV": 2.09}, {"charges": "+2/0", "above_valence_band_eV": 0.62, "below_conduction_band_eV": 1.7}, {"charges": "0/-2", "above_valence_band_eV": 2.19, "below_conduction_band_eV": 0.13}], "formation_energy_with_fermi_level_at_valence_band_top_eV": {"+4": -0.46, "+3": -0.15, "+2": 0.0, "+1": 0.82, "0": 1.25, "-1": 3.92, "-2": 5.63}, "formation_energy_with_fermi_level_in_mid_gap_eV": 1.25, "growth_for_these_energies": {"favours_the_defect": "most", "chemical_potentials_from_elements_at_0_K_eV": {"S": 0.0}, "in_equilibrium_with": ["elemental S"]}, "opposite_growth": {"chemical_potentials_from_elements_at_0_K_eV": {"S": -2.04}, "in_equilibrium_with": ["solid SrS from the Materials Project", "solid SrHf₃S₆ from our own calculations"], "adds_to_formation_energy_eV": 2.04}, "capture_of_a_carrier": {"charge_before": 2, "captures": "electron", "zero_phonon_line_eV": 1.5, "relaxation_energy_eV": 1.54, "mean_phonon_energy_meV": null, "huang_rhys_factor": null, "classical_barrier_to_nonradiative_capture_eV": null, "emission_peak_if_radiative_eV": null, "emission_width_at_300_K_eV": null}}, "ground_state": {"method": "r²SCAN", "program": "our DFT code", "energy_above_hull_meV_per_atom": 7, "magnetic_order": "none"}, "notes_on_the_results": {"notes": ["Aligned by the mean electrostatic potential, HSE06's valence-band top lies 0.35 eV below r²SCAN's, and its conduction-band bottom 0.14 eV above r²SCAN's, whose gap is 1.83 eV with the supercell's settings. These values leave out spin–orbit coupling, which narrows the ground state's gap by 0.11 eV. Unless it is said below, a deep level stays put while those edges move, so its depth changes by that edge's shift.", "The level (+4/+2) takes more than one electron at once, but there the charge +3 lies 0.08 eV higher, so near that a negative U isn't shown. The level (+2/0) takes more than one electron at once (negative U), and there the charge +1 lies 0.20 eV higher. The level (0/−2) takes more than one electron at once (negative U), and there the charge −1 lies 0.47 eV higher.", "At a charge of −2, it has 2 Hf at 2.52 to 2.58 Å, 3 S at 2.80 to 2.85 Å and 2 Sr at 2.82 to 2.86 Å, and 2 S atoms have moved 0.7 to 0.8 Å away from it. At a charge of 0, it has 1 S at 2.08 Å, and one S atom has moved 1.1 Å away from it. At a charge of +2, it has 3 S at 2.14 to 2.56 Å. At a charge of +4, it has 2 S at 2.07 to 2.24 Å, and one S atom has moved 1.4 Å off its site.", "At a charge of +2 the defect can capture an electron from the conduction-band bottom, which frees 1.50 eV. The atoms then rearrange, by 19.2 amu^½ Å in mass-weighted distance, and give 1.54 eV to phonons, which is more than that, so it gives off no light. Of that relaxation, 0.16 eV is the correction for the cell's size, mostly for the ions' polarisation beyond it. The motion and its forces are only those within the cell. An atom moves by 1.5 Å or more, so that distance is too long if a like site lies nearer. By the forces that set off that motion, the phonons' mean energy is 15 meV, and so the Huang–Rhys factor is 106. The two states' parabolas cross 0.00 eV up, which is the classical barrier to capture without light. Any error in HSE06's gap passes into these energies. This capture is at the level (+2/+1), 0.82 eV above the valence-band top and 1.50 eV below the conduction-band bottom. That isn't among the levels above, since the state at a charge of +1 misses being stable by 0.20 eV where it comes nearest. In that state, with one unpaired electron and 63% of the atoms' spin on four S, it has 1 S at 2.05 Å, and one S atom has moved 0.9 Å away from it. One pair of parabolas doesn't describe so long a move, so the phonons' energy, the Huang–Rhys factor and the barrier can't be trusted. In our tests in GaN, this method's emission peaks were 0.15 to 0.9 eV too low.", "That near the valence-band top, and at so high a charge, (+4/+2) may not lie in the gap at all, given the error of the correction for the cell's size. That near the conduction-band bottom, and at so high a charge, (0/−2) may not lie in the gap at all, given the error of the correction for the cell's size. The search stops at a charge of +4, though the defect has more electrons to lose. So a level may be missing, and the formation energy too high where the Fermi level is low.", "With the Fermi level less than 0.12 eV above the valence-band top its energy is below zero, so it would form until it had pushed the Fermi level back.", "The level (+4/+2) lies inside r²SCAN's own valence band, and would leave the gap if it moved with that edge to HSE06's. The level (0/−2) lies inside r²SCAN's own conduction band, and would leave the gap if it moved with that edge to HSE06's. Each charge's spin was chosen at a k-point that splits degenerate levels, and in PBEsol unless another came close there, so a higher one may be the true one. Only its likeliest places were calculated, so a lower one may have been missed. Only the nearest neighbours are listed, so longer bonds may be left out.", "The remaining notes are on the crystal's structure and ground state.", "The crystal lies 7 meV per atom above another structure of this formula, one from OQMD in space group Pnma too but with its atoms arranged differently."]}, "run_times": {"this_property": ["Our DFT code, r²SCAN single point (20 atoms, 24 k-points): 33 s on 4 vCPUs (AMD EPYC).", "Our DFT code, HSE06 single point with band energies (20 atoms, 24 k-points, bands at 5 k-points): 4.3 min on 16 vCPUs (AMD EPYC).", "Our DFT code, r²SCAN single point with band energies (20 atoms, 54 k-points, bands at 4 k-points): 37 s on 4 vCPUs (AMD EPYC).", "Our DFT code, r²SCAN DFPT Γ-point phonons, permittivity and Born charges with their ground state (20 atoms, 36 k-points, further k-points of its own for the field's response): 3.1 min on 16 vCPUs (AMD EPYC).", "pydefect, finite-size charge corrections, 33 runs: 2 to 4 s each on 4 vCPUs, summing to 77 s.", "Its runs, timed or not, include those on the perfect crystal, and any on an element, but not those behind its hull of competing phases."]}}